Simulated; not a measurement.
{"formula": "Sr2Np2N5", "space_group": "Ima2", "property": "relaxed structure and formation energy", "method": {"name": "r²SCAN", "program": "dft", "known_error": "On compounds of Pa to Cm in our tests, with or without rVV10, it missed over 50 measured formation enthalpies by 0.07 to 0.08 eV per atom and 147 volumes by 2.2% on average. Its competing phases and elements may have used any of our builds."}, "notes": ["A learned potential took the relaxation's first steps, and DFT finished it. No distortion of lower symmetry was looked for, except any that an order of spins or orbitals brings, so the crystal may be unstable against one.", "The values with spin–orbit coupling rest on a further run, with no atom moved and the spins started along c. All the others leave it out. With Pa to Cm we haven't tested the coupling's effect on the formation energy against measurement, and it can differ much between functionals and between programs.", "In our tests the cohesive energies of Th to Cm missed by up to 1 eV per atom.", "A label such as Np1 counts that element's sites, in the structure's order.", "The formation energy is relative to fcc Sr (ferromagnetic in r²SCAN, unlike the real metal; the moments lower that metal by about 8 meV per Sr atom), α-Np and N₂ molecules.", "Our list of phases has no other structure of this formula, so none was compared.", "A partly filled 5f shell has several states in r²SCAN, and a calculation can end in one that is up to 0.1 eV per atom above the lowest, with another gap and another ranking of the magnetic orders.", "The moments on neptunium are the spins alone, without the orbital moment, which opposes the spin and is usually as large or larger. The real moments on neptunium, and their order, may be quite different, or they may vanish.", "Neptunium has no stable isotope, so this crystal is radioactive.", "With spin–orbit coupling a gap in r²SCAN is usually too narrow, so it needn't be nearer the real one than the gap without.", "r²SCAN can choose the wrong magnetic order, or give one to a crystal that really has none."], "caution": "Some of these results are doubtful; see the notes after them.", "values": {"formation_energy_eV_per_atom": -1.306, "energy_above_hull_meV_per_atom": 0, "cohesive_energy_eV_per_atom": 5.33, "band_gap_eV": 1.01, "gap_is_direct": false, "least_direct_gap_eV": 1.09, "density_g_per_cm3": 8.0, "volume_Å3_per_atom": 16.59, "magnetic_order": "antiferromagnetic", "kind_of_order_is_decided_in_this_method": true, "net_moment_μB_per_formula_unit": 0.0, "formation_energy_with_spin_orbit_eV_per_atom": -1.338, "band_gap_with_spin_orbit_eV": 0.68, "dimensions_of_bonding": 3, "is_polar": true, "nearest_neighbours_Å": {"Np–N": 2.02, "Sr–N": 2.56}, "neighbours": {"Sr": "9 N at 2.56 to 3.01 Å", "Np1": "6 N (4 at 2.08 and 2 at 2.31 Å) [NpN₆ octahedron, uneven bonds]", "Np2": "4 N (2 at 2.02, 1 at 2.20 and 1 at 2.23 Å) [NpN₄, with angles of 93, 96, 99 and 166°]", "N1": "2 Np at 2.20 and 2.23 Å (121° apart) and 2 Sr at 2.56 Å", "N2": "2 Np at 2.08 Å (179° apart) and 4 Sr at 2.80 to 2.87 Å", "N3": "2 Np at 2.02 and 2.31 Å (172° apart) and 4 Sr at 2.91 to 3.01 Å"}, "shortest_distances_of_other_pairs_Å": {"Sr–Np": 3.49, "Np–Np": 3.86, "Sr–Sr": 3.86}, "lowest_mixture_of_other_formulas": [{"formula": "SrNp2N4", "space_group": "I4_1/amd", "share_of_atoms": 0.583, "formation_energy_eV_per_atom": -1.41, "structure_is_by_analogy": true}, {"formula": "Sr2NpN3", "space_group": "C2/c", "share_of_atoms": 0.333, "formation_energy_eV_per_atom": -1.275, "structure_is_by_analogy": true}, {"formula": "SrN2", "space_group": "I4/mmm", "share_of_atoms": 0.083, "formation_energy_eV_per_atom": -0.654, "structure_is_from": "the Materials Project"}], "energy_above_that_mixture_meV_per_atom": -5}, "structure": {"cell": {"a": 17.277, "b": 5.894, "c": 5.866}, "sites": [["Sr", "8c", 0.1117, 0.0005, 0], ["Np", "4a", 0, 0, 0.495], ["Np", "4b", 0.25, 0.0375, 0.4809], ["N", "4b", 0.25, 0.1119, 0.1087], ["N", "8c", 0.0011, 0.249, 0.2441], ["N", "8c", 0.1339, 0.5043, 0.9909]], "relaxed_in": "r²SCAN", "before_relaxation": {"source": "a calculated one from the Alexandria database", "space_group": "Ima2", "cell": {"a": 17.283, "b": 5.94, "c": 5.917}, "sites": [["Sr", "8c", 0.1126, 0.0008, 0], ["Np", "4a", 0, 0, 0.4949], ["Np", "4b", 0.25, 0.0318, 0.4793], ["N", "4b", 0.25, 0.1318, 0.1247], ["N", "8c", 0.0029, 0.2487, 0.2437], ["N", "8c", 0.1339, 0.5116, 0.9907]]}}, "notes_on_the_results": {"notes": ["The hull is built from a list of measured and predicted phases of these elements, in the same method. Most of those were relaxed by a learned potential and then loosely by DFT, which in a few left the potential's cell as it was. Where a further search of such a phase's structure and magnetic order ended lower and lowers the hull, that result counts.", "Through its 9 N, Sr shares faces with 5 Sr and 4 Np, edges with 2 Np, and corners with 9 Sr and 2 Np. Through its 6 N, Np1 shares faces with 8 Sr, and corners with 6 Np (Np–N–Np 172 to 179°). Through its 4 N, Np2 shares edges with 4 Sr, and corners with 4 Sr and 4 Np (Np–N–Np 121 to 172°).", "The relaxed crystal is itself among the listed phases, one from Alexandria.", "Its gap is called direct or indirect in the zone of the magnetic cell, which is twice as large as the crystal's primitive cell and folds its bands. r²SCAN puts the filled 5f levels of neptunium too high and the empty ones too low, so the real gap may be much wider than r²SCAN's.", "Its band edges weren't searched for again with spin–orbit coupling, so its gap with that may be too wide."]}, "run_times": {"relaxation_and_ground_state": ["The learned potential PET-OMat, first guess at the structure, which DFT may not use (18 atoms): 6 s on 4 vCPUs (AMD EPYC).", "r²SCAN single point, 6 runs (18 atoms): from 52 s (64 k-points, light settings) to 4.2 min (32 k-points, spin-polarised) on 4 vCPUs (Intel Xeon), summing to 15 min.", "r²SCAN single point, 23 runs (spin-polarised): from 44 s (18 atoms, 64 k-points, light settings) to 6.4 min (36 atoms, 36 k-points, light settings) on 16 vCPUs, summing to 54 min.", "r²SCAN relaxation, 4 runs (spin-polarised): from 4.6 min (18 atoms, 64 k-points, 8 steps) to 18 min (36 atoms, 80 k-points, 7 steps) on 16 vCPUs, summing to 34 min.", "r²SCAN single point with band energies, 3 runs (36 atoms, spin-polarised): from 2.1 min (12 k-points, bands at 14 k-points) to 9.1 min (80 k-points, bands at 49 k-points) on 16 vCPUs (Intel Xeon), summing to 16 min.", "r²SCAN+SOC single point with band energies (36 atoms, 12 k-points, bands at 14 k-points): 10 min on 16 vCPUs (Intel Xeon).", "Together these used 31 vCPU-hours."]}}